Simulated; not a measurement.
{"formula": "ScZr2Mn9", "space_group": "C2", "property": "altermagnetism and spin splitting", "method": {"name": "r²SCAN", "program": "dft", "known_error": "Its classing of a given order agreed with a second analysis for all 137 antiferromagnets in our tests, so it is as sure as the calculated order and structure."}, "notes": ["The remaining notes are on the crystal's structure and ground state.", "A non-collinear magnetic order, of which none was calculated, may be lower.", "r²SCAN can give a metal moments that are too large, or that the real one lacks, and can choose the wrong order.", "r²SCAN's large moments on Mn made several metals' volumes over 5% too large in our tests."], "values": {"is_altermagnet": false, "largest_spin_moment_within_a_sphere_μB": 3.57}, "structure": {"cell": {"a": 9.057, "b": 5.209, "c": 8.896, "beta": 109.4}, "sites": [["Sc", "2a", 0, 0, 0], ["Zr", "4c", 0.1446, 0.9801, 0.4273], ["Mn", "2b", 0, 0.4934, 0.5], ["Mn", "4c", 0.0819, 0.4681, 0.2475], ["Mn", "4c", 0.1624, 0.2183, 0.7463], ["Mn", "4c", 0.1675, 0.5159, 0.9983], ["Mn", "4c", 0.1684, 0.7325, 0.7432]], "relaxed_in": "r²SCAN", "starting_structure": "a calculated one from the Alexandria database"}, "ground_state": {"method": "r²SCAN", "program": "dft", "energy_above_hull_meV_per_atom": 54, "magnetic_order": "antiferromagnetic"}, "notes_on_the_results": {"notes": ["In the calculated order, spins are opposed in all of the Mn3–Mn4 pairs at 2.51 Å and in all of the Mn1–Mn5 pairs at 2.52 Å. An element's sites are numbered as they come in the structure. The real crystal's pattern can be another.", "It isn't an altermagnet, since a translation takes one spin's atoms to the other's, which makes the two spins' bands the same at every k-point. None of the orders that were searched is one.", "The remaining notes are on the crystal's structure and ground state.", "The crystal's relaxation began in space group R-3m with 12 atoms in the primitive cell, and didn't keep that symmetry."]}}